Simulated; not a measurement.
{"layers_of": "P", "formula": "P", "series": "Only the coverage changes.", "face": "NiSi(111)", "about": "Part of a network of reactions for the thermal atomic layer deposition of NiSi on itself. The slab was cut from the crystal at rev-vdW-DF2's lattice (a = 5.156, b = 3.364, c = 5.600 Å), and is 8.2 Å thick, with its lowest 57% of atoms held and Ni and Si outermost. In rev-vdW-DF2 it had the lowest surface energy, by only 1 to 3%, of 39 endings of 9 low-index faces that aren't polar, each in its smallest cell, at chemical potentials midway between those of the film's equilibria with its two neighbouring solids. In rev-vdW-DF2's tests of this slab with Cl, CO and an adatom, a finer k-mesh than the energies' moved an energy of adsorption by up to 0.01 eV (0.8%), a wider cell (where the site was the same) by 0.009 eV (0.7%), and more held layers by 0.03 eV (2.3%), where the percentages are of those energies' mean size.", "method": "Plane-wave PAW DFT in our DFT code. rev-vdW-DF2 made the structures and vibrations, from starts that learned potentials proposed, and r²SCAN+rVV10, optB88-vdW and RPBE are single points on those structures. optB88-vdW is close kin to rev-vdW-DF2, so their agreement shows little. RPBE has no dispersion, so it binds large fragments too weakly, to the slab and to each other. A star marks what is adsorbed. Energies are electronic, with no zero-point energy unless they say so. PET-MAD ran with D3 dispersion. The slab is Ni42Si48, with its lowest 51 atoms held, in a cell of 1.16 nm² by 25 Å, with a dipole correction. Its k-mesh is 2×2 shifted for structures and 3×3 shifted for energies, which are extrapolated from a Gaussian smearing of 0.2 eV. Each energy had a search for lower electronic states. rev-vdW-DF2's also tested for a magnet, and the other methods have spin only where it found one. Each layer is the lowest that was found with every copy whole and touching the slab, and with no atom of the slab over about 1.8 Å from its site. It has to repeat with the cell, so an order that doesn't fit is missed. Copies may not come within bonding distance, of about 1.25 single bonds, except by metal, Si or B atoms, or as bare P. Nothing here tests a layer against breaking up, or against a compound of the film.", "known_errors": ["Against 9 binding energies of H, O and small molecules on Ru, Rh and Ir, derived from measurements, the mean absolute error was 0.33 eV (29% of the mean size) in rev-vdW-DF2, 0.49 (43%) in r²SCAN+rVV10, 0.33 (29%) in optB88-vdW and 0.29 (25%) in RPBE. In rev-vdW-DF2, all of them were too strong. RPBE's error is mostly that of NH₃ and two alkanes, which it binds too weakly or not at all. In rev-vdW-DF2, 7 differences between them of over 0.2 eV (0.61 on average) were 25% off, and 100% had the right sign. So rev-vdW-DF2 missed our pass mark (0.2 eV and 25%, with differences under 50% off and 85% right in sign). Trends between faces are barely tested. No measured case had a halogen, a precursor or a large ligand, or was on Mo or a compound.", "Against the 7 densest layers seen in vacuum on Ru and Rh, the mean absolute error was 0.10 of a layer (17% of the mean size) in rev-vdW-DF2, 0.14 (23%) in r²SCAN+rVV10, 0.10 (17%) in optB88-vdW and 0.08 (14%) in RPBE. Ours end where one more molecule binds by under 30 kT, partly at assumed temperatures, and Cl's and Br's were 56% and 31% too dense in rev-vdW-DF2, though slow sticking may limit the measured ones. Against 2 measured falls of binding with coverage on Ru, the mean absolute error was 0.18 eV (41% of the mean size) in rev-vdW-DF2, 0.15 (34%) in r²SCAN+rVV10, 0.18 (40%) in optB88-vdW and 0.07 (16%) in RPBE. So rev-vdW-DF2 met our pass mark (20% in the layers, and 0.2 eV and 50% in the falls). No measured case was of a large ligand, or on Mo or a compound.", "For 42 random fragments and faces, a search twice as long from another seed differed by 0.010 eV a copy on average over 216 counts (4% of their mean change with coverage), and 0.24 at worst, where no atom of the slab had moved by over 0.8 Å. Where one had, it was 0.037 eV a copy on average over 69 counts (11% of their mean change with coverage), and 0.23 at worst.", "In 54 random cases with no spin in the narrower cells, VASP's r²SCAN+rVV10 gave the changes in a copy's mean energy with coverage within 0.011 eV of this program's on average (2.4% of their mean size), and 0.05 eV at worst."], "search": "At each count the learned potential PET-MAD began 64 to 112 relaxations, of ordered and random arrangements and of changes to the lowest. Another learned potential also ranked the lowest, with short anneals. DFT relaxed up to 4 of each count, and a lower one may exist.", "reaction": "PH3(g) → P* + 1.5 H2(g)", "how_to_read": "A further copy's energy is the mean for those added since the row before. Structures have z from the clean slab's highest atom. Only the last listed copy vibrates, with everything else still, and it needn't be a typical one.", "clean_face_in_rev-vdW-DF2": {"sides_Å": [[12.21, 0.0], [-3.64, 9.48]], "repeats_of_its_smallest_cell": 3, "work_function_eV": 4.92, "highest_atoms_Å": "Ni -0.80 9.46 -1.69; Ni 4.48 6.30 -1.69; Ni 9.76 3.14 -1.69; Ni 3.29 2.61 -1.37; Ni 4.93 8.94 -1.37; Ni -2.00 5.78 -1.37; Si 1.27 3.45 -0.60; Si 6.56 0.29 -0.60; Si 8.20 6.61 -0.60; Ni 5.72 2.53 -0.51; Ni 7.36 8.85 -0.51; Ni 0.44 5.69 -0.52; Si 0.93 0.04 -0.30; Si 2.57 6.36 -0.30; Si 7.86 3.20 -0.30; Si 4.21 4.40 -0.20; Si 9.50 1.24 -0.20; Si -1.07 7.57 -0.20; Ni 1.14 8.19 -0.25; Ni 6.43 5.03 -0.25; Ni -0.50 1.86 -0.25; Si 4.20 0.91 0.00; Si 5.84 7.23 0.00; Si -1.08 4.07 0.00"}, "layers": [{"copies": 1, "per_nm²": 0.9, "each_further_copy_eV": {"rev-vdW-DF2": -1.21, "r²SCAN+rVV10": -1.3, "optB88-vdW": -1.12, "RPBE": -0.88, "range": "0.42 eV, 37% of their mean size (0.18 eV without RPBE)", "signs": "agree"}, "in_rev-vdW-DF2": {"copies_by_their_bonds": {"P to 2 Ni and 3 Si": 1}, "bonds_to_the_slab_Å": {"P–Ni": "2.55 to 2.60", "P–Si": "2.33 to 2.48"}, "mean_bader_charge_e": -0.8, "work_function_eV": 4.96, "largest_move_of_a_slab_atom_Å": 0.17, "the_last_copy's_wavenumbers_cm-1": "165 236 256", "structure_Å": "P 8.85 4.98 0.68"}}, {"copies": 3, "per_nm²": 2.6, "each_further_copy_eV": {"rev-vdW-DF2": -1.16, "r²SCAN+rVV10": -1.25, "optB88-vdW": -1.06, "RPBE": -0.83, "range": "0.42 eV, 39% of their mean size (0.19 eV without RPBE)", "signs": "agree"}, "mean_of_all_copies_eV": {"rev-vdW-DF2": -1.17, "r²SCAN+rVV10": -1.27, "optB88-vdW": -1.08, "RPBE": -0.85}, "in_rev-vdW-DF2": {"copies_by_their_bonds": {"P to 2 Ni and 3 Si": 3}, "bonds_to_the_slab_Å": {"P–Ni": "2.56 to 2.59", "P–Si": "2.33 to 2.48"}, "to_the_nearest_other_copy_Å": "6.15 to 6.16", "mean_bader_charge_e": -0.78, "work_function_eV": 4.95, "largest_move_of_a_slab_atom_Å": 0.17, "the_last_copy's_wavenumbers_cm-1": "166 243 248", "structure_Å": "P 3.52 8.18 0.72; P 8.80 5.02 0.72; P 1.87 1.86 0.72"}}, {"copies": 6, "per_nm²": 5.2, "each_further_copy_eV": {"rev-vdW-DF2": -0.76, "r²SCAN+rVV10": -0.8, "optB88-vdW": -0.72, "RPBE": -0.37, "range": "0.43 eV, 65% of their mean size (0.08 eV without RPBE)", "signs": "agree"}, "mean_of_all_copies_eV": {"rev-vdW-DF2": -0.97, "r²SCAN+rVV10": -1.03, "optB88-vdW": -0.9, "RPBE": -0.61}, "in_rev-vdW-DF2": {"copies_by_their_bonds": {"P to 1 Ni and 3 Si": 2, "P to 2 Ni and 3 Si": 2, "P to 2 Si": 1, "P to 1 Ni and 1 Si": 1}, "bonds_to_the_slab_Å": {"P–Ni": "2.38 to 2.71", "P–Si": "2.23 to 2.50"}, "to_the_nearest_other_copy_Å": "2.27 to 3.71", "contacts_of_bonding_length_between_copies": {"P–P": 1}, "mean_bader_charge_e": -0.79, "work_function_eV": 5.11, "largest_move_of_a_slab_atom_Å": 0.32, "the_last_copy_is_bonded": "P to 1 Ni and 1 Si", "the_last_copy's_wavenumbers_cm-1": "171 279 332", "structure_Å": "P 7.53 1.54 1.06; P 3.37 5.41 1.58; P -2.96 8.12 1.08; P 1.93 2.09 0.79; P 8.84 4.99 0.73; P 5.53 6.08 1.85"}}, {"copies": 9, "per_nm²": 7.8, "each_further_copy_eV": {"rev-vdW-DF2": -0.45, "r²SCAN+rVV10": -0.44, "optB88-vdW": -0.41, "RPBE": -0.06, "range": "0.39 eV, 115% of their mean size (0.04 eV without RPBE)", "signs": "agree"}, "mean_of_all_copies_eV": {"rev-vdW-DF2": -0.8, "r²SCAN+rVV10": -0.83, "optB88-vdW": -0.73, "RPBE": -0.42}, "in_rev-vdW-DF2": {"copies_by_their_bonds": {"P to 1 Ni and 1 Si": 3, "P to 1 Ni and 3 Si": 2, "P to 2 Ni and 1 Si": 1, "P to 2 Si": 1, "P to 1 Ni and 2 Si": 1, "P to 2 Ni and 3 Si": 1}, "bonds_to_the_slab_Å": {"P–Ni": "2.32 to 2.63", "P–Si": "2.23 to 2.52"}, "to_the_nearest_other_copy_Å": "2.20 to 3.57", "contacts_of_bonding_length_between_copies": {"P–P": 3}, "mean_bader_charge_e": -0.61, "work_function_eV": 5.16, "largest_move_of_a_slab_atom_Å": 0.41, "the_last_copy_is_bonded": "P to 1 Ni and 1 Si", "the_last_copy's_wavenumbers_cm-1": "160 252 352", "structure_Å": "P -0.74 2.96 1.92; P 2.25 4.71 1.08; P 10.63 0.95 1.64; P -1.92 8.61 1.60; P 0.23 9.25 1.84; P 7.98 5.49 1.26; P 7.35 1.87 1.09; P 3.48 8.22 0.73; P 5.93 6.02 1.92"}}, {"copies": 12, "per_nm²": 10.4, "each_further_copy_eV": {"rev-vdW-DF2": -0.15, "r²SCAN+rVV10": -0.1, "optB88-vdW": -0.04, "RPBE": 0.33, "range": "0.48 eV, 310% of their mean size (0.11 eV without RPBE)", "signs": "differ, but only by RPBE's"}, "mean_of_all_copies_eV": {"rev-vdW-DF2": -0.63, "r²SCAN+rVV10": -0.65, "optB88-vdW": -0.56, "RPBE": -0.24}, "in_rev-vdW-DF2": {"copies_by_their_bonds": {"P to 1 Ni and 3 Si": 3, "P to 2 Ni and 1 Si": 2, "P to 1 Ni and 1 Si": 2, "P to 1 Ni and 2 Si": 2, "P to 1 Si": 1, "P to 2 Si": 1, "P to 2 Ni and 3 Si": 1}, "bonds_to_the_slab_Å": {"P–Ni": "2.33 to 2.75", "P–Si": "2.25 to 2.79"}, "to_the_nearest_other_copy_Å": "2.14 to 3.26", "contacts_of_bonding_length_between_copies": {"P–P": 6}, "mean_bader_charge_e": -0.53, "work_function_eV": 4.96, "largest_move_of_a_slab_atom_Å": 0.44, "the_last_copy_is_bonded": "P to 2 Ni and 1 Si", "the_last_copy's_wavenumbers_cm-1": "157 264 335", "structure_Å": "P 3.34 1.54 2.21; P -1.98 7.97 1.63; P 9.12 5.21 0.81; P 7.39 1.94 1.09; P 10.56 0.54 1.52; P 2.11 4.98 1.09; P -0.59 2.47 2.07; P 0.05 8.78 2.02; P 3.39 8.32 0.80; P 6.20 6.20 1.97; P 1.34 1.82 1.17; P 5.32 4.26 1.71"}}, {"copies": 15, "per_nm²": 13.0, "each_further_copy_eV": {"rev-vdW-DF2": -0.16, "r²SCAN+rVV10": 0.05, "optB88-vdW": -0.14, "RPBE": 0.27, "range": "0.43 eV, 277% of their mean size (0.21 eV without RPBE)", "signs": "differ"}, "mean_of_all_copies_eV": {"rev-vdW-DF2": -0.54, "r²SCAN+rVV10": -0.51, "optB88-vdW": -0.48, "RPBE": -0.13}, "in_rev-vdW-DF2": {"copies_by_their_bonds": {"P to 1 Si": 5, "P to 1 Ni": 4, "P to 1 Ni and 2 Si": 3, "P to 1 Ni and 3 Si": 1, "P to 1 Ni and 1 Si": 1, "P to 2 Ni and 1 Si": 1}, "bonds_to_the_slab_Å": {"P–Ni": "2.29 to 2.57", "P–Si": "2.22 to 2.50"}, "to_the_nearest_other_copy_Å": "2.19 to 3.13", "contacts_of_bonding_length_between_copies": {"P–P": 15}, "mean_bader_charge_e": -0.35, "work_function_eV": 4.8, "largest_move_of_a_slab_atom_Å": 0.36, "the_last_copy_is_bonded": "P to 1 Ni", "the_last_copy's_wavenumbers_cm-1": "195 253 326", "structure_Å": "P 1.43 2.19 1.09; P 3.22 6.46 2.10; P 8.11 5.03 1.15; P -3.03 8.14 1.07; P 0.65 5.45 1.84; P 6.66 1.73 1.30; P -0.09 7.56 2.00; P 3.73 4.26 2.00; P 10.41 0.65 1.56; P 0.90 10.85 2.24; P 5.30 7.28 2.29; P -1.30 4.37 2.27; P 5.92 5.10 2.10; P -0.44 2.25 2.43; P 1.76 8.73 2.09"}}, {"copies": 16, "per_nm²": 13.8, "each_further_copy_eV": {"rev-vdW-DF2": 0.62, "r²SCAN+rVV10": 0.78, "optB88-vdW": 0.77, "RPBE": 1.19, "range": "0.57 eV, 68% of their mean size (0.16 eV without RPBE)", "signs": "agree"}, "mean_of_all_copies_eV": {"rev-vdW-DF2": -0.47, "r²SCAN+rVV10": -0.43, "optB88-vdW": -0.4, "RPBE": -0.05}, "in_rev-vdW-DF2": {"copies_by_their_bonds": {"P to 1 Si": 5, "P to 1 Ni": 3, "P to 1 Ni and 2 Si": 3, "P to 1 Ni and 1 Si": 2, "no bond to the slab": 1, "P to 2 Ni and 1 Si": 1, "P to 1 Ni and 3 Si": 1}, "bonds_to_the_slab_Å": {"P–Ni": "2.29 to 2.61", "P–Si": "2.26 to 2.59"}, "to_the_nearest_other_copy_Å": "2.18 to 3.05", "contacts_of_bonding_length_between_copies": {"P–P": 15}, "mean_bader_charge_e": -0.33, "work_function_eV": 4.78, "largest_move_of_a_slab_atom_Å": 0.38, "the_last_copy_is_bonded": "P to 1 Ni and 2 Si", "the_last_copy's_wavenumbers_cm-1": "207 240 312", "structure_Å": "P 6.55 2.12 1.51; P 5.39 7.19 2.31; P -1.24 4.32 2.28; P 3.66 4.30 2.00; P -0.20 2.30 2.59; P 3.26 6.49 2.09; P 10.66 0.75 1.69; P -0.16 7.59 2.00; P 0.64 5.50 1.85; P 4.51 1.36 2.28; P 1.51 2.24 1.07; P 1.69 8.74 2.12; P -3.02 8.18 1.11; P 5.94 4.97 2.07; P 8.13 5.09 1.13; P 4.11 9.69 1.04"}}, {"copies": 18, "per_nm²": 15.5, "each_further_copy_eV": {"rev-vdW-DF2": 1.22, "r²SCAN+rVV10": 1.43, "optB88-vdW": 1.38, "RPBE": 1.68, "range": "0.46 eV, 32% of their mean size (0.21 eV without RPBE)", "signs": "agree"}, "mean_of_all_copies_eV": {"rev-vdW-DF2": -0.28, "r²SCAN+rVV10": -0.22, "optB88-vdW": -0.2, "RPBE": 0.14}, "in_rev-vdW-DF2": {"copies_by_their_bonds": {"P to 1 Ni": 6, "P to 1 Ni and 2 Si": 3, "P to 2 Si": 3, "P to 1 Si": 3, "P to 1 Ni and 1 Si": 3}, "bonds_to_the_slab_Å": {"P–Ni": "2.22 to 2.56", "P–Si": "2.27 to 2.65"}, "to_the_nearest_other_copy_Å": "2.14 to 2.24", "contacts_of_bonding_length_between_copies": {"P–P": 18}, "mean_bader_charge_e": -0.23, "work_function_eV": 4.54, "largest_move_of_a_slab_atom_Å": 0.42, "the_last_copy_is_bonded": "P to 1 Ni and 1 Si", "the_last_copy's_wavenumbers_cm-1": "242 343 408", "structure_Å": "P 6.21 5.35 2.29; P 0.93 8.51 2.29; P -0.71 2.19 2.29; P 6.70 9.04 2.21; P 5.06 2.71 2.20; P -0.22 5.88 2.20; P 2.88 8.70 1.41; P 1.24 2.37 1.40; P 8.16 5.54 1.40; P -1.91 8.49 1.70; P 8.65 2.17 1.70; P 3.37 5.33 1.70; P 5.21 7.38 2.32; P 3.56 1.06 2.33; P -1.72 4.22 2.32; P 6.65 1.47 1.44; P 1.36 4.63 1.44; P -3.92 7.79 1.44"}}], "denser_layers": "With 19 copies PET-MAD's relaxations left no such layer: a copy rose out of contact with the slab (31 starts); one of the slab's atoms left its site (1 start). DFT didn't try that count. So the last row is where the search ended, and a real layer may saturate before or after it.", "whether_the_methods_agree_on_further_copies": {"margin_eV": 0.05, "on_each_member's_sign": {"agree": 6, "disagree": 2}, "on_each_pair's_order": {"agree": 26, "disagree": 1, "too_close_to_tell": 1}}, "run_times": ["a search for a fragment's layers with the learned potential PET-MAD (111 atoms): 2,058 s on 16 vCPUs (AMD EPYC).", "anneals by molecular dynamics, and relaxations with a learned potential, and not DFT, 8 runs (91 to 108 atoms): 68 to 119 s each on one shared H100.", "relaxations with a learned potential, and not DFT, 8 runs (91 to 108 atoms): 1 to 2 s each on one shared H100.", "rev-vdW-DF2 relaxation of a slab in our DFT code, 31 runs (90 to 108 atoms): 40 to 234 s each on 16 vCPUs (AMD EPYC, Intel Xeon).", "rev-vdW-DF2 single point on a slab in our DFT code, with a search for lower electronic states, 10 runs (90 to 108 atoms): 27 to 449 s each on 16 vCPUs (AMD EPYC).", "r²SCAN+rVV10 single point on a slab in our DFT code, with a search for lower electronic states, 9 runs (90 to 108 atoms): 126 to 190 s each on 16 vCPUs (AMD EPYC).", "optB88-vdW single point on a slab in our DFT code, with a search for lower electronic states, 9 runs (90 to 108 atoms): 44 to 68 s each on 16 vCPUs (AMD EPYC).", "RPBE single point on a slab in our DFT code, with a search for lower electronic states, 9 runs (90 to 108 atoms): 29 to 60 s each on 16 vCPUs (AMD EPYC).", "rev-vdW-DF2 force constants of an adsorbate by finite differences in our DFT code, 8 runs (91 to 108 atoms): 85 to 144 s each on 16 vCPUs (AMD EPYC)."]}